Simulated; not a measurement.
{"formula": "NbOTe4Cl4", "space_group": "P-1", "property": "effective masses", "method": {"name": "r²SCAN+rVV10 without spin–orbit coupling or phonons, as the bare bands' conductivity masses, averaged over each edge's carriers at 300 K", "program": "The DFT code and BoltzTraP2 26.3.1", "known_error": "We have no test on bands as narrow as its holes', whose masses depend strongly on the functional, and whose real carriers often hop as small polarons, while in our tests the electrons' masses of 12 semiconductors were 8% off HSE06's."}, "notes": ["A carrier's mass is the harmonic mean over directions.", "The distance to the next band is the least at one k-point, among the states within 0.1 eV of the edge.", "Spin–orbit coupling on its heavy atoms can change the masses markedly.", "Coordinates of k are in the reciprocal axes of the conventional cell."], "caution": "Some of these results are doubtful; see the notes after them.", "values": {"electron_mass_mₑ": 0.66, "electron_masses_by_direction_mₑ": {"at 3° from a": 0.26, "at 10° from b": 1.6, "at 7° from the normal to the ab plane": 14}, "electron_density_of_states_mass_mₑ": 1.3, "effective_density_of_conduction_states_at_300_K_per_cm3": 3.8e+19, "conduction_bottom_at": "zone-boundary point k = (0, 0.5, 0.5)", "distance_to_the_next_conduction_band_eV": 0.02, "hole_mass_mₑ": 4.8, "hole_masses_by_direction_mₑ": {"along a": 2.1, "at 5° from [01−1]": 10, "at 10° from [1−1−1]": 17}, "hole_density_of_states_mass_mₑ": 5.9, "effective_density_of_valence_states_at_300_K_per_cm3": 3.6e+20, "valence_top_at": "near k = (−0.09, 0.47, 0.15)", "distance_to_the_next_valence_band_eV": 0.0}, "structure": {"cell": {"a": 7.804, "b": 12.143, "c": 12.643, "alpha": 80.82, "beta": 82.1, "gamma": 79.49}, "sites": [["Nb", "2i", 0.0582, 0.2622, 0.2736], ["Nb", "2i", 0.4409, 0.7364, 0.7305], ["O", "2i", 0.1701, 0.727, 0.7287], ["O", "2i", 0.3356, 0.2522, 0.2711], ["Te", "2i", 0.0796, 0.7494, 0.0775], ["Te", "2i", 0.2156, 0.7686, 0.3869], ["Te", "2i", 0.2352, 0.3437, 0.8782], ["Te", "2i", 0.2294, 0.1517, 0.6453], ["Te", "2i", 0.252, 0.6233, 0.2396], ["Te", "2i", 0.2705, 0.3631, 0.6537], ["Te", "2i", 0.4315, 0.9286, 0.2789], ["Te", "2i", 0.4819, 0.142, 0.9191], ["Cl", "2i", 0.0397, 0.3754, 0.4129], ["Cl", "2i", 0.0812, 0.4238, 0.1363], ["Cl", "2i", 0.086, 0.0941, 0.3993], ["Cl", "2i", 0.1462, 0.1437, 0.1304], ["Cl", "2i", 0.3236, 0.878, 0.8464], ["Cl", "2i", 0.3896, 0.8854, 0.581], ["Cl", "2i", 0.433, 0.5947, 0.8824], ["Cl", "2i", 0.4914, 0.5984, 0.6088]], "relaxed_in": "r²SCAN+rVV10", "starting_structure": "a measured one from the Crystallography Open Database"}, "ground_state": {"method": "r²SCAN+rVV10", "program": "dft", "energy_above_hull_meV_per_atom": 4, "magnetic_order": "none"}, "notes_on_the_results": {"notes": ["The valence band comes within 0.02 eV of its top at the zone-boundary point k = (0, 0.5, 0.5) too.", "With spin–orbit coupling the valence top is at Γ, so the holes' masses may differ from these.", "The remaining notes are on the crystal's structure and ground state.", "At its size, the gap in r²SCAN+rVV10 is typically 20 to 40% too narrow, by our tests, and can be under half the real one."]}, "run_times": {"this_property": ["r²SCAN+rVV10 single point with band energies, 7 runs (40 atoms, 24 k-points): from 24 s (bands at 31 k-points) to 5.6 min (bands at 320 k-points) on 16 vCPUs, summing to 14 min.", "BoltzTraP2, band interpolation and Boltzmann transport (40 atoms, 10 bands, 779 irreducible k-points): 22 s on 4 vCPUs (Intel Xeon).", "Together these used 3.8 vCPU-hours."]}}